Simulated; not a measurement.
{"formula": "La2Tc2Br", "space_group": "P6_3/mmc", "property": "optical response and colour of a metal", "method": {"name": "r²SCAN+rVV10", "program": "dft", "known_error": "In our tests on 21 metals, its reflectance near 633 nm missed the measured one by 4 percentage points in the median, but by 19 to 28 in copper, TiN and AuAl₂, and in an earlier test by 38 in VN."}, "notes": ["The spectrum is that of independent particles, without local fields or spin–orbit coupling. The free electrons' damping isn't calculated, but taken as 0.1 eV. The transitions between bands are smeared by 0.1 eV, and their lifetimes, which would smooth peaks and dips, are left out.", "A reflectance is a flat surface's at normal incidence, and the colour is that of its mirror reflection in daylight. They and ε are means over polarisations. The film is free-standing and has that mean ε, and the sunlight is AM1.5G. The sphere is far smaller than the wavelength, and a value for a range is a mean over photon energy. The dip is the lowest clear local minimum from 390 to 750 nm, and its place is only rough.", "r²SCAN+rVV10 misplaces the f levels of La, so the transitions from or to them are unreliable.", "The lowest plasmon is taken as the first energy at which ε₁ rises through zero with an ε₂ under 2, or under 5 if that zero is sharp. The strongest peak of energy loss can lie far higher. Over 8 eV ε₁ often grazes zero, so the plasmon can be many eV wide, and another zero could have counted. Its energy hasn't been tested against measurement."], "structure": {"cell": {"a": 4.127, "c": 17.778}, "sites": [["La", "4e", 0, 0, 0.118], ["Tc", "4f", "1/3", "2/3", 0.5179], ["Br", "2c", "1/3", "2/3", 0.25]], "relaxed_in": "r²SCAN+rVV10", "starting_structure": "a guess, made by putting other elements into another crystal's structure, and relaxing or resizing it with learned potentials"}, "values": {"unscreened_plasma_energy_of_free_electrons_eV": 2.03, "least_unscreened_plasma_energy_over_polarisations_eV": 0.57, "polarisation_of_plasmon_and_onset": "across c", "lowest_plasmon_eV": 10.71, "interband_onset_eV": null, "reflectance_percent": {"450 nm": 42, "550 nm": 44, "633 nm": 46, "650 nm": 48}, "permittivity_at_633_nm": {"ε1": 4.3, "ε2": 14}, "dip_in_reflectance": {"wavelength_nm": 480, "reflectance_percent": 37}, "interband_ε2": {"0.5 eV": 14, "0.75 eV": 27, "1 eV": 25, "1.25 eV": 16, "1.5 eV": 20, "2 eV": 14, "3 eV": 18, "5 eV": 7.9}, "colour_CIELAB": {"L*": 72, "a*": 3, "b*": 1, "C*": 4}, "sunlight_absorbed_by_an_opaque_piece_percent": 52, "daylight_through_a_10_nm_film_percent": 34, "width_of_hyperbolic_range_eV": 0.0, "absorption_of_a_small_sphere_in_water_um2_per_um3": {"400 to 700 nm": 11, "700 to 1350 nm": 3.9}, "mean_interband_ε2_from_800_to_2500_nm": 22}, "ground_state": {"method": "r²SCAN+rVV10", "program": "dft", "energy_above_hull_meV_per_atom": 0, "magnetic_order": "none"}, "notes_on_the_results": {"notes": ["The free electrons' plasma energy is 2.03 eV (2.5 across c and 0.6 along c). The plasmon is given for light polarised across c, where the crystal conducts best. That polarisation's ε₁ first rises through zero at 0.34 eV, but with an ε₂ of 20 that is too damped to count as a plasmon. The lowest zero that is sharp, or has little loss, is the plasmon at 10.71 eV.", "Up to 8 eV, the mean ε₂ of the transitions between bands has local peaks of 29 at 0.8 eV, 23 at 1.7 eV, 19 at 3.4 eV and 6.1 at 6.4 eV. For light polarised across c, the ε₂ of the transitions between bands is already over 1 at 0.3 eV, the lowest energy that is looked at, so no onset is given. A clear window, in which it stays under 1 just above the plasmon, is looked for only where the plasmon lies under 5 eV.", "At 633 nm, by axis, ε is 0.30 + 16i across c and 12 + 9.8i along c. Depending on the polarisation, it reflects 50% across c and 38% along c, a contrast of 11 points by the unrounded values.", "Between 0.5 and 5 eV, a small sphere of it in water absorbs with its most prominent peak at 2.42 eV, where its cross-section for each volume is 14 μm² per μm³ and ε is 2.5 + 12i for the polarisation that absorbs most. By 5 eV that cross-section has risen further, to 69. The sphere's plasmon needs ε₁ near −3.5 and a small ε₂.", "From 3.45 eV to 4.35 eV, ε₁ is negative for one polarisation and positive for another, and that is the widest of several such stretches. But to count as hyperbolic it has to be larger in size than ε₂ in both, and no such range is 0.05 eV wide. Within that stretch it comes nearest at 3.80 eV, where ε is −6.2 + 13i across c and 7.4 + 15i along c."]}, "run_times": {"this_property": ["r²SCAN+rVV10 single point with independent-particle optics (10 atoms, 363 k-points, 201 bands, k·p interpolation between the k-points): 4.7 min on 4 vCPUs (Intel Xeon)."]}}